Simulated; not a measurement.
{"formula": "Mn22GaC6", "space_group": "P-1", "property": "magnetic ground state among collinear orders", "method": {"name": "r²SCAN", "program": "dft", "known_error": "On metals of V to Ni other than oxides and halides in our tests, it told rightly whether a magnet has a net moment or is an antiferromagnet in 82 of 96, made strong magnets' net moments 14% too large on average, and gave moments to 13 of 22 that have no magnetic order. Its competing phases and elements may have used any of our builds. Put on one zero, their energies agreed within 0.13 meV per atom in nine of ten, but about one magnetic run in fifty ended in another state."}, "notes": ["The moments are spins alone, and a site's is that within a sphere whose radius is about 0.4 of its atom's shortest bond.", "A label such as Mn5 counts that element's sites, in the structure's order.", "Plain r²SCAN's moments in the antiferromagnetic metals that we tested were about right where the measured ones are large, but 1 to 2 μB too high where those are about 2 μB or less. Plain r²SCAN also gives moments, small or large, to many metals that have no magnetic order.", "r²SCAN's large moments on Mn made several metals' volumes over 5% too large in our tests."], "caution": "Some of these results are doubtful; see the notes after them.", "structure": {"cell": {"a": 7.539, "b": 7.565, "c": 7.57, "alpha": 61.08, "beta": 60.84, "gamma": 60.27}, "sites": [["Mn", "2i", 0.0087, 0.3397, 0.9961], ["Mn", "2i", 0.0092, 0.3423, 0.6581], ["Mn", "2i", 0.0131, 0.9849, 0.3385], ["Mn", "2i", 0.1499, 0.6184, 0.6188], ["Mn", "2i", 0.2481, 0.2466, 0.2479], ["Mn", "2i", 0.3334, 0.6595, 0.9988], ["Mn", "2i", 0.3354, 0.9978, 0.6564], ["Mn", "2i", 0.3516, 0.9961, 0.9878], ["Mn", "2i", 0.3777, 0.3871, 0.3785], ["Mn", "2i", 0.3866, 0.3843, 0.8473], ["Mn", "2i", 0.3866, 0.8455, 0.3878], ["Ga", "1a", 0, 0, 0], ["C", "2i", 0.2846, 0.7131, 0.2901], ["C", "2i", 0.2861, 0.716, 0.7175], ["C", "2i", 0.2868, 0.2892, 0.7134]], "relaxed_in": "r²SCAN", "starting_structure": "a calculated one from the Alexandria database"}, "values": {"magnetic_order": "antiferromagnetic", "kind_of_order_is_decided_in_this_method": true, "net_moment_μB_per_formula_unit": 0.0, "site_moments_μB": {"Mn5": [3.55, -3.55], "Mn9": [2.61, -2.61], "Mn10": [1.14, -1.14], "Mn11": [1.46, -1.46], "Mn4": [2.18, -2.18], "Mn3": [2.7, -2.7], "Mn2": [2.22, -2.22], "Mn6": [2.7, -2.7], "Mn8": [2.98, -2.98], "Mn7": [2.63, -2.63], "Mn1": [2.95, -2.95], "C1": [0.09, -0.09]}, "list_of_orders": [{"order": "the ground state's order (spins opposed in all of the Mn–Mn pairs at 2.43 Å, all at 2.48 Å and 2/3 at 2.59 Å)", "energy_meV_per_magnetic_atom": -173}, {"order": "spins opposed in all of the Mn–Mn pairs at 2.43 Å, all at 2.48 Å and 1/3 at 2.59 Å", "energy_meV_per_magnetic_atom": -171}, {"order": "spins opposed in 5/6 of the Mn–Mn pairs at 2.43 Å, all at 2.48 Å and 2/3 at 2.59 Å", "energy_meV_per_magnetic_atom": -167}, {"order": "spins opposed in 5/6 of the Mn–Mn pairs at 2.43 Å, half at 2.48 Å and half at 2.59 Å", "energy_meV_per_magnetic_atom": -140}, {"order": "parallel spins", "energy_meV_per_magnetic_atom": 0}]}, "ground_state": {"method": "r²SCAN", "program": "dft", "energy_above_hull_meV_per_atom": 87}, "notes_on_the_results": {"notes": ["By their coarse meshes of k-points, the list's energies can be several meV off.", "The crystal's relaxation began in space group Fm-3m with 29 atoms in the primitive cell, and didn't keep that symmetry.", "Spins are opposed in all of the Mn8–Mn8 pairs at 2.36 Å and in all of the Mn1–Mn1 pairs at 2.39 Å.", "This is the lowest state found from 94 collinear starts. The list's distances and energies, per Mn, are from rougher runs with fewer k-points, on one structure close to the final one. With the two compared states relaxed and with the full k-points, this state lies 99 meV per Mn below the state that parallel spins led to. Some spins of a parallel start turned over by themselves, so there is no relaxed parallel state to compare with. The list leaves out further states, from −139 up.", "By our own fit to the orders' energies, the couplings compete. So a non-collinear order, which this search leaves out, may be lower."]}}